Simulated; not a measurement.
{"formula": "KNaGdTaO5", "space_group": "P4/nmm", "property": "vacancy", "of": {"defect": "K vacancy", "charge": 0}, "method": {"name": "r²SCAN supercell, relaxed in a fixed cell", "program": "dft", "known_error": "In 25 pure metals the vacancy's energy was 0.3 eV from the measured one on average and up to 1.1 eV off, and five vacancies other than O's in compounds with a gap were 0.2 to 1.1 eV too low; no alloy or metallic compound was checked, and of magnetic compounds only two oxides, whose O vacancies were 0.3 and 0.9 eV too high."}, "notes": ["It is in a ferromagnetic supercell of 72 atoms that repeats every 11.3 Å.", "In the compound the chemical potential of K is at most its element's, and wherever it is lower, the vacancy costs less by as much.", "Only the neutral defect was calculated, though in a crystal with a gap a charged one may cost less.", "The values leave out spin–orbit coupling.", "The remaining notes are on the crystal's structure and ground state.", "In a wide-gap oxide of Ti, V, Nb, Ta, Mo or W, the gap in r²SCAN is typically 0 to 15% below the measured edge of absorption, by our tests.", "r²SCAN can choose the wrong magnetic order, or give one to a crystal that really has none."], "caution": "Some of these results are doubtful; see the notes after them.", "structure": {"origin_choice": 2, "cell": {"a": 5.666, "c": 8.215}, "sites": [["K", "2a", 0.75, 0.25, 0], ["Na", "2c", 0.25, 0.25, 0.2413], ["Gd", "2b", 0.75, 0.25, 0.5], ["Ta", "2c", 0.25, 0.25, 0.7394], ["O", "2c", 0.25, 0.25, 0.9641], ["O", "8j", 0.018, 0.018, 0.6677]], "relaxed_in": "r²SCAN", "starting_structure": "a calculated one from the Materials Project"}, "values": {"formation_energy_with_its_atom_put_in_its_element_eV": 3.64, "the_same_with_no_atom_moved_eV": 4.03, "element_as": "bcc K (space group Im-3m)", "change_of_net_moment_muB": -1.0}, "ground_state": {"method": "r²SCAN", "program": "dft", "energy_above_hull_meV_per_atom": 0, "magnetic_order": "ferromagnetic", "kind_of_order_is_decided_in_this_method": false}, "notes_on_the_results": {"notes": ["Relaxing moves the nearest atoms: 12 O by 0.06 Å outwards on average.", "The crystal's gap in r²SCAN is 3.72 eV, and the vacancy leaves 1.0 holes in the valence band or near it. Electrons or holes crowd the band of so small a cell, and an estimate of that, 0.20 eV, has been taken off the energy. Even so, the vacancy's energy can lie 0.5 eV from a lone one's.", "Many real oxides, nitrides and halides trap a hole on one or two anions beside a cation's vacancy, and a functional without exact exchange tends to spread it. So such a vacancy's empty levels may lie much deeper in the gap, and nothing here shows that it is a shallow acceptor.", "A learned potential (PET-OMat) gave DFT its first guess, and found no other low minimum by pushing the atoms around this vacancy.", "The remaining notes are on the crystal's structure and ground state.", "The magnetic order is undecided, since the lowest states are too close to rank with confidence.", "The gap depends on the order: in r²SCAN and on the same k-points, another state, with opposed spins and no net moment, has a gap that is 0.31 eV wider."]}, "run_times": {"this_property": ["The learned potential PET-OMat, relaxations of a supercell with a vacancy (71 atoms, 1 defect position): 70 s on 16 vCPUs (AMD EPYC).", "r²SCAN relaxation in a fixed cell, 2 runs (2×2×2 k-mesh, spin-polarised): 31 s (71 atoms, 4 steps) and 32 s (72 atoms, 5 steps) on 16 vCPUs (AMD EPYC).", "r²SCAN single point, 3 runs (71 atoms, spin-polarised): from 28 s (2×2×2 k-mesh) to 36 s (16 k-points) on 16 vCPUs (AMD EPYC), summing to 92 s.", "r²SCAN single point, 2 runs (18 atoms, spin-polarised): 18 s (32 k-points) and 22 s (64 k-points) on 4 vCPUs (AMD EPYC).", "Together these used 63 vCPU-minutes.", "Its runs, timed or not, include those on the perfect crystal, but not any shared ones behind its element's energy."]}}